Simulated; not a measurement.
{"formula": "Mn6AlSi", "space_group": "P4/mmm", "property": "magnetic ground state among collinear orders", "method": {"name": "r²SCAN", "program": "dft", "known_error": "On metals of V to Ni other than oxides and halides in our tests, it told rightly whether a magnet has a net moment or is an antiferromagnet in 82 of 96, made strong magnets' net moments 14% too large on average, and gave moments to 13 of 22 that have no magnetic order. Its competing phases and elements may have used one too. Put on one zero, their energies agreed within 0.13 meV per atom in nine of ten, but about one magnetic run in fifty ended in another state."}, "notes": ["The moments are spins alone, and a site's is that within a sphere whose radius is about 0.4 of its atom's shortest bond.", "A label such as Mn1 counts that element's sites, in the structure's order.", "Moments that are too large can reverse the polarisation's sign, as they do in iron.", "In our tests r²SCAN made most magnetic metals' net moments too large, a few by over half. A weak moment can be several times too large, and even a large one may not be real.", "r²SCAN's large moments on Mn made several metals' volumes over 5% too large in our tests."], "caution": "Some of these results are doubtful; see the notes after them.", "values": {"magnetic_order": "ferrimagnetic", "kind_of_order_is_decided_in_this_method": true, "net_moment_μB_per_formula_unit": 3.03, "magnetisation_T": 0.35, "site_moments_μB": {"Mn1": -3.41, "Mn2": -3.55, "Mn3": 2.56, "Al": -0.08, "Si": -0.09}, "spin_polarisation_at_fermi_level_percent": -77, "list_of_orders_from_another_structure_or_filling": [{"order": "the ground state's order (spins opposed in all of the Mn1–Mn3 pairs at 2.58 Å and all of the Mn2–Mn3 pairs at 2.66 Å)", "energy_meV_per_magnetic_atom": -225}, {"order": "spins opposed in half of the Mn1–Mn3 pairs at 2.58 Å and all of the Mn2–Mn3 pairs at 2.66 Å", "energy_meV_per_magnetic_atom": -197}, {"order": "spins opposed in all of the Mn1–Mn3 pairs at 2.58 Å and half of the Mn2–Mn3 pairs at 2.66 Å", "energy_meV_per_magnetic_atom": -185}, {"order": "parallel spins", "energy_meV_per_magnetic_atom": 0}]}, "structure": {"cell": {"a": 3.766, "c": 7.148}, "sites": [["Mn", "1a", 0, 0, 0], ["Mn", "1d", 0.5, 0.5, 0.5], ["Mn", "4i", 0, 0.5, 0.2425], ["Al", "1b", 0, 0, 0.5], ["Si", "1c", 0.5, 0.5, 0]], "relaxed_in": "r²SCAN", "starting_structure": "a calculated one from the Open Quantum Materials Database"}, "ground_state": {"method": "r²SCAN", "program": "dft", "energy_above_hull_meV_per_atom": 1}, "notes_on_the_results": {"notes": ["By their coarse meshes of k-points, the list's energies can be several meV off.", "The runs in the list of orders had another structure, spin state or filling of the orbitals than the ground state, so their energies don't measure the coupling of its spins.", "The polarisation is averaged over about 0.1 eV, and is negative since it favours the minority spin.", "The crystal's relaxation moved far from the starting structure.", "Spins are opposed in all of the Mn1–Mn3 pairs at 2.56 Å and in all of the Mn2–Mn3 pairs at 2.63 Å.", "This is the lowest state found from 43 collinear starts. The list's distances and energies, per Mn, are from rougher runs with fewer k-points, on one structure close to the final one. With the two compared states relaxed and with the full k-points, this state lies 195 meV per Mn below parallel spins. The list leaves out further states, from −166 up.", "Parallel spins gain 22 meV per Mn when they are relaxed from the opposed order's symmetrised structure and larger moments. The comparison of the orders is with that state."]}}